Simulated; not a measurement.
{"reaction": "[Hf(OH)₄(H₂O)₂] + H₂NSO₃⁻ + H⁺ ⇌ [Hf(H₂NSO₃)(OH)₃(H₂O)₂] + H₂O", "what": "Exchange of hydroxide, oxide or water for H₂NSO₃⁻, and a proton, to give Hf(IV) with 1 × sulfamate, at a net charge of 0", "ligand": {"name": "sulfamate", "as_a_neutral_molecule": "H₃NSO₃", "SMILES_without_its_movable_protons,_and_with_its_donors_numbered": "[O-:1]S([NH2:4])(=[O:2])=[O:3]"}, "about": "An equilibrium in water at 25 °C and infinite dilution, of the sort that decides what wet etches, cleans and polishes dissolve and keep in solution. A complex here has one central atom, and is given in its lowest form found, with whatever number of bound waters that has. Ions and ligands are crossed to fill series, so many of these species would really precipitate, polymerise or react further, or form too slowly to be seen, and none of that is considered.", "series": ["Exchange of hydroxide, oxide or water for H₂NSO₃⁻, and a proton, to give M(IV) with 1 × sulfamate, at a net charge of 0", "Exchange of hydroxide, oxide or water for L, with a charge of −1, and a proton, to give Hf(IV) with 1 × L, at a net charge of 0", "Exchange of hydroxide, oxide or water for H₂NSO₃⁻, and a proton, to give Hf(IV) with n × sulfamate, at a net charge of 0", "Exchange of hydroxide, oxide or water for H₂NSO₃⁻, and a proton, to give Hf(IV) with 1 × sulfamate, at a net charge of q"], "method": {"solvent": "There are two models of the water, both inside a continuum. The fuller one gives each solute 12 explicit outer waters, beyond any that are bound to its centre. The other has no outer waters. The continuum has no hydrogen bonds, and hydrates small or highly charged ions too weakly, so without outer waters a reaction that neutralises charge is often too favourable by many powers of ten.", "structures": "The learned potential OrbMol-v2, with a cheap continuum and corrections from DFT, searched the number of bound waters, the donors, the protons' places, the shape and the conformation. The lowest forms were then relaxed in B3LYP-D4 by PySCF, in C-PCM water with SMD's radii, with def2-SVP on H to F, def2-TZVP on heavier atoms (less the main groups' f functions), and diffuse functions on N, chalcogens and halogens. They were ranked by their free energy in ωB97M-V, the main method, less 8 kJ/mol for each bound water, which is our estimate of its gain from outer waters. The lowest was given outer waters, as were any close second and any likely form with one or two more bound waters, which may last only among outer ones. The lowest of those was then taken, by that method and the potential's vibrations, or by DFT's own where those were in doubt. It's used in every method. The model with no outer waters uses the form from which that cluster was begun, which needn't be its own lowest. Except under its clusters, a species is described below as it is with no outer waters.", "outer_waters": "The learned potential searched about 250 arrangements of the outer waters on that form, and B3LYP-D4 relaxed the whole of the likeliest cluster in which the solute keeps its protons and ligands. Its vibrations are from one-sided differences of DFT's forces, less the potential's estimate of their anharmonic error. A solute X has the chemical potential of X(H₂O)₁₂, less that of (H₂O)₁₂ at a twelfth of the liquid's concentration. One minimum so stands for the liquid's many arrangements. Bound waters may come off as it relaxes, which leaves more than 12 outer ones, and those further ones are subtracted at water's own chemical potential. The solute's conformation isn't searched again among the waters, so it may keep an inner hydrogen bond that they would really open. A free ligand, or an ion with only water's ligands, usually has the mean of two or three independent searches. Any CCSD(T) value with outer waters is ωB97M-V's, plus what CCSD(T) changes in the reaction without them, in which each proton is for this counted as H₃O⁺ less H₂O. There is none if a species has another form among the waters.", "free_energies": "All methods share the terms for nuclear motion: a rigid rotor with B3LYP-D4's unscaled harmonic vibrations, from differences of its forces, with Grimme's free-rotor entropy for modes under about 100 cm⁻¹. Small imaginary wavenumbers, which waters' nearly free turns often give, count as real. The terms include the spin's multiplicity and the symmetry number, which for a complex and its clusters is that of its donors on the nearest ideal polyhedron, halved if it's chiral and its ligand isn't. A linear complex has the whole molecule's, if that is larger. Other forms, conformers and orbital degeneracy aren't counted. Solutes are at 1 mol/L, and water is the pure liquid.", "stand_ins": "So it searched again, with a closed-shell element standing in for the centre, for the outer waters of [Hf(OH)₄(H₂O)₂], and for the outer waters of [Hf(H₂NSO₃)(OH)₃(H₂O)₂]. DFT relaxed both results with the real element, and the second was taken if it was clearly lower or a new form.", "energies": "Final energies are single points by PySCF, in the def2-TZVPD basis with density fitting, in SMD's continuum of water at 25 °C, with SMD18's radii for Br and I and at least 2 Å for each metal. Elements past Kr have def2's scalar-relativistic core potentials, and there is no other relativity, no spin–orbit coupling and no counterpoise correction. The second continuum is C-PCM, with 1.2 times the van der Waals radii (1.32 Å for H, and at least 2.4 Å for metals) and no surface tensions. The values in a vacuum are on the same structures. There most ions with two or more negative charges don't bind their last electrons, which only the basis holds in. CCSD(T) is a composite estimate of its basis limit in a vacuum, with ωB97M-V's solvation energy added: Hartree–Fock in quadruple zeta, MP2's correlation extrapolated from triple and quadruple zeta (both by PySCF), and Psi4's DLPNO-CCSD(T) less its local MP2 in triple zeta, with its normal cut-offs, but for a tight one on pairs and looser ones on triples. The bases are jun-cc-pV(n+d)Z for H, B to F and Al to Cl, cc-pwCVnZ for the d block, and aug-cc-pwCVnZ less its highest diffuse shell for the heavier p block, with core potentials from Cu on. The d block's outer cores and the heavier p block's d shells are correlated, and other cores are frozen. On 14 small reactions of ours, the local approximation was 0.014 eV (0.6% of their mean size) from canonical CCSD(T) on average, and at most 0.04 eV (3%), and bound every complex a little too weakly.", "water": "With outer waters, a water molecule's chemical potential is the step from (H₂O)₁₂ to (H₂O)₁₃, by the means of about 16 searches of each. Without them, it's that of one molecule in the continuum, at 55.34 mol/L.", "protons": "With outer waters, the proton's chemical potential is calculated, as the step from (H₂O)₁₂ to H⁺(H₂O)₁₂. Without them it isn't calculated: its hydration free energy is −1112.5 kJ/mol, which Tissandier and colleagues derived from measurements (as given by Kelly, Cramer and Truhlar, J. Phys. Chem. B 111, 408).", "properties": "Charges, spins and Wiberg's bond orders are of ωB97M-V's orbitals in SMD, in intrinsic atomic orbitals that are built on the free atoms' Hartree–Fock orbitals. The frontier levels are that calculation's too, where the lowest empty one is often a diffuse state, and the dipole is about the centre of mass.", "tests": "Of 464 species that were searched again with twice the starts, 13 came out over 14 kJ/mol lower with outer waters, which is 2.5 powers of ten in a constant, and 13 as much higher. The largest fall was 25 kJ/mol. Of 925 searches of outer waters on ions that had several, 1 ended over 25 kJ/mol above their middle one, or the lower of two. Such a stray is left out, but wouldn't be noticed in a complex with a ligand, which nearly always has only one. In 189 reactions with no outer waters, ωB97M-V/def2-QZVPPD was 2.9 kJ/mol from the main method on average (4.2% of their free energies' mean size). In 189 reactions with no outer waters, ωB97M-V by Psi4 was 0.9 kJ/mol from the main method on average (1.3% of their free energies' mean size).", "runs": "The runs below include those on rival forms, whose warnings needn't apply to the forms that are used."}, "results": [{"model": "with 12 outer waters", "equation": "[Hf(OH)₄(H₂O)₂] + H₂NSO₃⁻ + H⁺ ⇌ [Hf(H₂NSO₃)(OH)₃(H₂O)₂] + H₂O", "known_error": "We found too few measured constants of this sort to check it. As a rough guide, this is the check of our binding constants. Against 553 binding constants that were measured, or follow from measured constants, ωB97M-V's values with 12 outer waters were 2.5 powers of ten off on average (50% of their mean size), with a mean error of +1.8.", "scatter": "Independent searches of one solute's outer waters scatter by about 6 kJ/mol, which here is a standard deviation of about 1.3 in the value.", "log₁₀ K of exchange": {"ωB97M-V": 4.3, "PBE0-D3(BJ)": 3.9, "r²SCAN-D4": 2.2, "CCSD(T)": 4.6}, "agreement": "The 4 methods agree in sign, and span 2.4, or 56% of ωB97M-V's value. They share the structures and the model of the water, whose errors aren't in that spread."}, {"model": "with no outer waters", "equation": "[Hf(OH)₄(H₂O)₂] + H₂NSO₃⁻ + H⁺ ⇌ [Hf(H₂NSO₃)(OH)₃(H₂O)₂] + H₂O", "known_error": "We found too few measured constants of this sort to check it. As a rough guide, this is the check of our binding constants. Against 553 binding constants that were measured, or follow from measured constants, ωB97M-V's values with no outer waters were 9.3 powers of ten off on average (185% of their mean size), with a mean error of +9.3.", "log₁₀ K of exchange": {"ωB97M-V": 4.7, "PBE0-D3(BJ)": 8.1, "r²SCAN-D4": 6.6, "LC-ωPBE-D3(BJ)": 7.8, "CCSD(T)": 6.6}, "agreement": "The 5 methods agree in sign, and span 3.4, or 72% of ωB97M-V's value. They share the structures and the model of the water, whose errors aren't in that spread.", "in_another_continuum": {"ωB97M-V in C-PCM": 6.9}}], "free_energy's_parts_kJ_per_mol": {"ωB97M-V energy in a vacuum": -1506.8, "ωB97M-V SMD solvation": 292.0, "the protons' cited hydration": 1112.5, "B3LYP-D4 nuclear motion, with spin and symmetry": 75.5, "total with no outer waters": -26.7, "ωB97M-V change to the model with outer waters": 1.9, "total with 12 outer waters": -24.8}, "species": [{"species": "[Hf(OH)₄(H₂O)₂]", "spin": "singlet", "coordination_number": 6, "shape": "distorted octahedral", "opposite_each_other": ["H₂O and OH", "H₂O and OH", "OH and OH"], "bonds_to_the_centre": [{"donor": "OH", "B3LYP-D4_lengths_Å": [2.021, 2.024, 2.038, 2.04], "ωB97M-V_bond_orders": [0.82, 0.81, 0.76, 0.76]}, {"donor": "H₂O", "B3LYP-D4_lengths_Å": [2.356, 2.368], "ωB97M-V_bond_orders": [0.29, 0.28]}], "ωB97M-V_charges_e": {"Hf": 1.69, "H₂O, on average": 0.17, "OH, on average": -0.51}, "most_positive_proton": {"on": "O", "ωB97M-V_charge_e": 0.435, "B3LYP-D4_bond_length_Å": 0.971}, "ωB97M-V_levels_eV": {"highest filled": -10.552, "lowest empty": 0.599}, "ωB97M-V_dipole_D": 15.72, "ωB97M-V_SMD_solvation_energy_kJ_per_mol": -217.2, "CCSD_T1_diagnostic": 0.015, "B3LYP-D4_zero_point_energy_kJ_per_mol": 253.5, "symmetry_number": 2, "searched": {"relaxations by the learned potential": 264, "constitutions ranked by DFT": 9, "forms that DFT began to relax": 6}, "other_forms": [{"form": "[Hf(OH)₄(H₂O)]", "spin": "singlet", "shape": "trigonal bipyramidal", "donors": {"OH": 4, "H₂O": 1}, "free_energy_above_it_with_no_outer_waters_kJ_per_mol": {"ωB97M-V": 10.7, "PBE0-D3(BJ)": 4.7, "r²SCAN-D4": 11.2, "LC-ωPBE-D3(BJ)": 7.1}}], "its_clusters_with_outer_waters": [{"hydrogen_bonds_given_to_the_outer_waters": 7, "hydrogen_bonds_taken_from_them": 5, "ωB97M-V_charge_on_them_e": 0.03, "B3LYP-D4_bonds_to_the_centre_Å": {"OH": [1.998, 2.036, 2.067, 2.097], "H₂O": [2.283, 2.369]}, "ωB97M-V_chemical_potential_less_that_with_no_outer_waters_kJ_per_mol": -18.2}, {"hydrogen_bonds_given_to_the_outer_waters": 8, "hydrogen_bonds_taken_from_them": 5, "ωB97M-V_charge_on_them_e": 0.0, "B3LYP-D4_bonds_to_the_centre_Å": {"OH": [2.013, 2.021, 2.071, 2.114], "H₂O": [2.293, 2.334]}, "ωB97M-V_chemical_potential_less_that_with_no_outer_waters_kJ_per_mol": -17.4}, {"hydrogen_bonds_given_to_the_outer_waters": 6, "hydrogen_bonds_taken_from_them": 4, "ωB97M-V_charge_on_them_e": 0.13, "B3LYP-D4_bonds_to_the_centre_Å": {"OH": [2.0, 2.057, 2.061, 2.087], "H₂O": [2.28, 2.326]}, "ωB97M-V_chemical_potential_less_that_with_no_outer_waters_kJ_per_mol": -18.5}]}, {"species": "H₂NSO₃⁻", "spin": "singlet", "most_positive_proton": {"on": "N", "ωB97M-V_charge_e": 0.327, "B3LYP-D4_bond_length_Å": 1.023}, "ωB97M-V_most_negative_donor's_charge_e": -1.08, "ωB97M-V_levels_eV": {"highest filled": -9.889, "lowest empty": 1.047}, "ωB97M-V_dipole_D": 5.49, "ωB97M-V_SMD_solvation_energy_kJ_per_mol": -295.9, "CCSD_T1_diagnostic": 0.0154, "B3LYP-D4_zero_point_energy_kJ_per_mol": 103.3, "symmetry_number": 1, "searched": {"relaxations by the learned potential": 176, "constitutions ranked by DFT": 1, "forms that DFT began to relax": 1}, "its_clusters_with_outer_waters": [{"hydrogen_bonds_given_to_the_outer_waters": 2, "hydrogen_bonds_taken_from_them": 6, "ωB97M-V_charge_on_them_e": -0.24, "ωB97M-V_chemical_potential_less_that_with_no_outer_waters_kJ_per_mol": 7.6}, {"hydrogen_bonds_given_to_the_outer_waters": 2, "hydrogen_bonds_taken_from_them": 6, "ωB97M-V_charge_on_them_e": -0.25, "ωB97M-V_chemical_potential_less_that_with_no_outer_waters_kJ_per_mol": 9.0}, {"hydrogen_bonds_given_to_the_outer_waters": 2, "hydrogen_bonds_taken_from_them": 7, "ωB97M-V_charge_on_them_e": -0.27, "ωB97M-V_chemical_potential_less_that_with_no_outer_waters_kJ_per_mol": 6.2}]}, {"species": "[Hf(H₂NSO₃)(OH)₃(H₂O)₂]", "spin": "singlet", "coordination_number": 6, "shape": "distorted octahedral", "opposite_each_other": ["H₂O and OH", "H₂O and OH", "OH and sulfuryl O of H₂NSO₃"], "bonds_to_the_centre": [{"donor": "sulfuryl O of H₂NSO₃", "B3LYP-D4_lengths_Å": [2.229], "ωB97M-V_bond_orders": [0.4]}, {"donor": "OH", "B3LYP-D4_lengths_Å": [1.995, 1.996, 1.996], "ωB97M-V_bond_orders": [0.88, 0.85, 0.87]}, {"donor": "H₂O", "B3LYP-D4_lengths_Å": [2.304, 2.317], "ωB97M-V_bond_orders": [0.32, 0.31]}], "ωB97M-V_charges_e": {"Hf": 1.72, "H₂NSO₃": -0.6, "H₂O, on average": 0.13, "OH, on average": -0.46}, "most_positive_proton": {"on": "O", "ωB97M-V_charge_e": 0.437, "B3LYP-D4_bond_length_Å": 0.971}, "ωB97M-V_levels_eV": {"highest filled": -10.872, "lowest empty": 0.592}, "ωB97M-V_dipole_D": 14.32, "ωB97M-V_SMD_solvation_energy_kJ_per_mol": -190.2, "CCSD_T1_diagnostic": 0.0152, "B3LYP-D4_zero_point_energy_kJ_per_mol": 333.1, "symmetry_number": 1, "searched": {"relaxations by the learned potential": 220, "constitutions ranked by DFT": 32, "forms that DFT began to relax": 9}, "other_forms": [{"form": "[Hf(H₂NSO₃)(OH)₃(H₂O)₃]", "spin": "singlet", "shape": "pentagonal bipyramidal", "donors": {"sulfuryl O of H₂NSO₃": 1, "OH": 3, "H₂O": 3}, "free_energy_above_it_with_no_outer_waters_kJ_per_mol": {"ωB97M-V": 28.9, "PBE0-D3(BJ)": 34.8, "r²SCAN-D4": 26.2, "LC-ωPBE-D3(BJ)": 35.2}}], "B3LYP-D4_harmonic_wavenumbers_cm⁻¹": "38 77 85 87 119 135 143 151 156 158 174 175 181 196 203 238 263 289 313 327 335 356 368 392 399 446 513 531 549 554 560 570 607 621 731 757 847 906 1017 1092 1154 1250 1544 1585 1598 3281 3462 3494 3552 3792 3798 3840 3843 3845", "B3LYP-D4_atoms_Å": "Hf 0.000 0.000 0.000; O -1.834 -0.022 -1.266; S -2.646 0.866 -2.148; N -1.609 1.153 -3.423; O -3.839 0.190 -2.600; O -2.850 2.172 -1.538; H -1.919 1.965 -3.966; H 0.018 1.274 -2.578; O -0.952 2.062 0.458; O 0.708 1.133 -1.877; O 0.608 -1.731 -0.787; O 1.665 0.711 0.840; O -0.907 -0.752 1.610; H -1.397 -0.283 2.299; H 2.362 1.219 0.403; H -1.668 2.357 -0.150; H 1.150 1.987 -1.743; H 1.428 -1.913 -1.265; H -0.341 2.811 0.552; H -1.550 0.336 -4.041", "forms_compared_with_outer_waters": {"about": "Each is from its own search, and as DFT left it. Their free energies are by ωB97M-V and the learned potential's vibrations, and are unsure by about 10 kJ/mol. ", "forms": [{"form": "[Hf(H₂NSO₃)(OH)₃(H₂O)₂]", "spin": "singlet", "shape": "octahedral", "donors": {"sulfuryl O of H₂NSO₃": 1, "H₂O": 2, "OH": 3}, "free_energy_kJ_per_mol": 0}, {"form": "[Hf(H₂NSO₃)(OH)₃(H₂O)₃]", "spin": "singlet", "shape": "capped octahedral", "donors": {"sulfuryl O of H₂NSO₃": 1, "H₂O": 3, "OH": 3}, "free_energy_kJ_per_mol": 11}]}, "its_clusters_with_outer_waters": [{"hydrogen_bonds_given_to_the_outer_waters": 5, "hydrogen_bonds_taken_from_them": 6, "ωB97M-V_charge_on_them_e": -0.02, "B3LYP-D4_bonds_to_the_centre_Å": {"sulfuryl O of H₂NSO₃": [2.197], "OH": [1.997, 2.012, 2.042], "H₂O": [2.259, 2.293]}, "ωB97M-V_chemical_potential_less_that_with_no_outer_waters_kJ_per_mol": -10.5}], "the_first_cluster's_B3LYP-D4_atoms_Å": "Hf 0.000 0.000 0.000; O -1.584 0.250 -1.503; S -2.046 1.162 -2.588; N -0.822 1.078 -3.686; O -3.296 0.678 -3.142; O -2.075 2.550 -2.141; H -0.911 1.812 -4.394; H 0.691 0.978 -2.593; O -0.401 2.250 0.184; O 1.190 0.696 -1.789; O 0.390 -1.893 -0.506; O 1.611 0.377 1.144; O -1.420 -0.384 1.416; H -1.243 -0.176 2.346; H 1.849 1.294 1.368; H -0.905 2.676 -0.536; H 2.006 1.255 -1.696; H 1.254 -2.154 -0.901; H 0.442 2.775 0.329; H -0.776 0.133 -4.127; O 1.959 3.277 0.696; H 2.127 4.230 0.885; H 2.574 3.011 -0.021; O 2.927 -2.483 -1.485; H 3.009 -2.258 -2.424; H 3.380 -1.748 -1.007; O -4.010 0.597 1.111; H -3.063 0.333 1.183; H -4.018 1.453 0.627; O -2.480 -2.922 1.329; H -2.593 -3.215 2.246; H -2.055 -2.030 1.396; O -4.121 3.057 -0.229; H -3.856 3.776 0.365; H -3.412 3.012 -0.900; O -1.293 -3.002 -2.431; H -0.771 -2.589 -1.703; H -2.218 -2.668 -2.336; O -4.773 -1.881 0.152; H -4.622 -0.943 0.419; H -4.031 -2.355 0.595; O 3.936 -0.368 -0.013; H 4.628 -0.542 0.642; H 3.108 -0.167 0.505; O -3.893 -2.054 -2.434; H -4.247 -1.981 -1.511; H -3.762 -1.130 -2.719; O 3.469 2.007 -1.273; H 3.881 1.209 -0.860; H 4.069 2.300 -1.975; O -0.665 -1.599 -4.674; H 0.239 -1.826 -4.939; H -0.844 -2.148 -3.864; O 2.320 5.942 1.312; H 2.107 6.535 0.574; H 3.231 6.174 1.553"}], "run_times": ["a search by a learned potential (OrbMol-v2, with a cheap continuum), with single points by B3LYP-D4 in C-PCM water in PySCF, 3 runs (3 to 18 atoms): 18 to 164 s each on 8 vCPUs (AMD EPYC).", "relaxation of the likeliest forms by B3LYP-D4 in C-PCM water, in PySCF, 2 runs (18 to 23 atoms): 314 to 828 s each on 8 vCPUs (AMD EPYC).", "a search by a learned potential (OrbMol-v2, with a cheap continuum), with single points and forces by B3LYP-D4 in C-PCM water in PySCF (21 atoms): 214 s on 8 vCPUs (AMD EPYC).", "relaxation of the likeliest forms by B3LYP-D4 in C-PCM water, in PySCF, 2 runs (3 to 7 atoms): 17 to 68 s each on 4 vCPUs (AMD EPYC).", "vibrations by B3LYP-D4 in C-PCM water, in PySCF, 3 runs (3 to 12 atoms): 5 to 464 s each on 4 vCPUs (AMD EPYC).", "def2-TZVPD single points in PySCF, in four functionals in SMD water, and in ωB97M-V also in C-PCM and a vacuum, 10 runs (3 to 23 atoms): 11 to 1,247 s each on 4 vCPUs (AMD EPYC, Intel Xeon).", "vibrations by B3LYP-D4 in C-PCM water, in PySCF, 3 runs (15 to 23 atoms): 211 to 1,104 s each on 16 vCPUs (AMD EPYC, Intel Xeon).", "a search for forms with more bound waters by a learned potential (OrbMol-v2, with a cheap continuum), with single points by B3LYP-D4 in C-PCM water in PySCF, 2 runs (21 to 26 atoms): 96 to 144 s each on 8 vCPUs (AMD EPYC).", "a search of outer waters by a learned potential (OrbMol-v2, with a cheap continuum), 8 runs (43 to 59 atoms): 357 to 1,089 s each on 32 vCPUs (AMD EPYC, Intel Xeon).", "relaxation with outer waters by B3LYP-D4 in C-PCM water, in PySCF, 11 runs (43 to 56 atoms): 400 to 1,781 s each on 16 vCPUs (AMD EPYC, Intel Xeon).", "a search of outer waters by a learned potential (OrbMol-v2, with a cheap continuum), with a closed-shell stand-in for the centre, 5 runs (51 to 59 atoms): 645 to 2,130 s each on 32 vCPUs (AMD EPYC, Intel Xeon).", "vibrations with outer waters by B3LYP-D4 in C-PCM water, in PySCF, 12 runs (43 to 56 atoms): 1,380 to 2,583 s each on 32 vCPUs (AMD EPYC, Intel Xeon).", "def2-TZVPD single points in PySCF, in three functionals in SMD water, 6 runs (43 to 51 atoms): 456 to 1,152 s each on 16 vCPUs (AMD EPYC, Intel Xeon).", "a search by a learned potential (OrbMol-v2, with a cheap continuum), with single points and forces by B3LYP-D4 in C-PCM water in PySCF (26 atoms): 622 s on 16 vCPUs (Intel Xeon).", "def2-TZVPD single points in PySCF, in three functionals in SMD water, 2 runs (56 to 59 atoms): 857 to 1,039 s each on 32 vCPUs (AMD EPYC).", "relaxation with outer waters by B3LYP-D4 in C-PCM water, in PySCF, 2 runs (59 atoms): 884 to 1,060 s each on 32 vCPUs (AMD EPYC, Intel Xeon)."]}